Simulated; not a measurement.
{"formula": "Ca3MgAg8", "space_group": "R3m", "property": "Bader charges", "method": {"name": "r²SCAN, with Bader's analysis of the density", "program": "our DFT code", "known_error": "In our tests on over 100 crystals, our DFT code's and VASP's mean charges of an element differed by 0.01 e in the median, and by about 0.3 e at most, in perchlorates, where our DFT code's match a calculation with all the electrons."}, "notes": ["A Bader charge is not an oxidation state: in a salt it's usually smaller, and in an alloy it also counts how the atoms share the space.", "Our own script averages the atoms' charges, and gives any maximum of the density on a bond between two like atoms of a non-metal or metalloid to those atoms.", "Electrons between the atoms, as in an electride, count as an atom's unless the density has a maximum there."], "values": {"mean_charges_e": {"Ca": 1.36, "Mg": 1.24, "Ag": -0.67}, "mean_basin_volumes_Å3": {"Ca": 15.1, "Mg": 11.0, "Ag": 24.9}}, "structure": {"cell": {"a": 5.639, "c": 27.809}, "sites": [["Ca", "3a", 0, 0, 0], ["Ca", "3a", 0, 0, 0.1283], ["Ca", "3a", 0, 0, 0.5121], ["Mg", "3a", 0, 0, 0.6331], ["Ag", "3a", 0, 0, 0.3172], ["Ag", "3a", 0, 0, 0.8177], ["Ag", "9b", 0.167, 0.833, 0.4001], ["Ag", "9b", 0.1674, 0.8326, 0.9016]], "relaxed_in": "r²SCAN", "starting_structure": "a calculated one from the Alexandria database"}, "ground_state": {"method": "r²SCAN", "program": "our DFT code", "energy_above_hull_meV_per_atom": 34, "magnetic_order": "none"}, "run_times": {"this_property": ["Our DFT code, r²SCAN single point with Bader charges (12 atoms, 392 k-points): 46 s on 4 vCPUs (AMD EPYC)."]}}